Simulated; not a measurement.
{"formula": "RhPtSn2", "space_group": "Pmc2_1", "property": "Mössbauer parameters", "of": {"nucleus": "119Sn"}, "method": {"name": "r²SCAN", "program": "dft", "known_error": "In our tests its isomer shifts missed 27 measured ones by 0.12 mm/s on average, and its splittings were typically a quarter off, and too large for tin(II)."}, "notes": ["The parameters are for atoms at rest. Velocities are for the γ ray of 23.87 keV. The splitting has the sign of eQVzz, for the excited level's tabulated quadrupole moment Q of −132 mb (Stone, IAEA, INDC(NDS)-0833, 2021). A site's number counts its element's sites in the structure's order.", "The isomer shift is against CaSnO₃ or SnO₂, from the density at the nucleus by a straight line that is fitted to the measured shifts of 27 sites. How well it ranks similar crystals hasn't been tested.", "Spin–orbit coupling is left out, which can move the gradients at and beside Pt and Sn. In our tests it moved some heavy elements' by next to nothing, and Bi's in Bi₂Se₃ by over half."], "structure": {"cell": {"a": 3.987, "b": 6.672, "c": 5.774}, "sites": [["Rh", "2a", 0, 0.0373, 0], ["Pt", "2b", 0.5, 0.4582, 0.0128], ["Sn", "2a", 0, 0.3294, 0.3071], ["Sn", "2b", 0.5, 0.1516, 0.7132]], "relaxed_in": "r²SCAN", "starting_structure": "a calculated one from the Open Quantum Materials Database"}, "values": {"sites": {"Sn1": {"isomer_shift_mm_per_s": 1.7, "quadrupole_splitting_mm_per_s": 0.58, "Vzz_1e21_V_per_m2": -7.02, "asymmetry": 0.09, "Vzz_axis": "at 17° to its shortest bond (to Rh)"}, "Sn2": {"isomer_shift_mm_per_s": 1.73, "quadrupole_splitting_mm_per_s": -1.13, "Vzz_1e21_V_per_m2": 13.6, "asymmetry": 0.17, "Vzz_axis": "at 86° to its shortest bond (to Rh)"}}, "mean_isomer_shift_mm_per_s": 1.72}, "ground_state": {"method": "r²SCAN", "program": "dft", "energy_above_hull_meV_per_atom": 19, "magnetic_order": "none"}, "notes_on_the_results": {"notes": ["By Löwdin's projections, Sn1's valence shell holds 1.43 s and 2.60 p electrons, of which the p orbital along the axis of Vzz holds 0.90 electrons, and the two across it 0.85 each on average; Sn2's valence shell holds 1.41 s and 2.56 p electrons, of which the p orbital along the axis of Vzz holds 0.78 electrons, and the two across it 0.89 each on average. These counts move charge from anions to cations, so they compare only between sites with like neighbours, and to about 0.03 electron. In our tests an imbalance of under 0.2 electron followed the gradient poorly. In a few test crystals an s electron was worth about +3.6 mm/s of shift, and a p electron −0.4.", "The remaining notes are on the crystal's structure and ground state.", "The crystal lies 19 meV per atom above another structure of this formula, one built by analogy with a form of IrPtSn₂, in space group P-3m1."]}, "run_times": {"this_property": ["r²SCAN single point with electric field gradients, 2 runs (8 atoms): 18 s (1,232 k-points) and 32 s (2,520 k-points) on 16 vCPUs (AMD EPYC).", "r²SCAN single point (8 atoms, 540 k-points): 42 s on 4 vCPUs (AMD EPYC).", "Together these used 16 vCPU-minutes."]}}